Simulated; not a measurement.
{"formula": "Y2Pd6Sn", "space_group": "P-3m1", "property": "electric field gradients and quadrupole couplings", "method": {"name": "r²SCAN", "program": "our DFT code", "known_error": "In our tests on 74 crystals, 83 quadrupole couplings of various elements lay typically 10% from the measured ones, and within 25% four times in five, though small ones can be far off."}, "notes": ["The gradients are for atoms at rest. Vzz is the tensor's principal value of largest size. A coupling is the size of eQVzz/h, for the isotope's tabulated quadrupole moment Q (Stone, IAEA, INDC(NDS)-0833, 2021).", "Spin–orbit coupling is left out, which can move the gradients at and beside Sn. In our tests it moved some heavy elements' by next to nothing, and Bi's in Bi₂Se₃ by over half.", "The gradient at Pd is what is left of large parts that cancel. In our repeats of gradients over 0.3 × 10²¹ V/m² that passed our other checks, our DFT code's and VASP's sizes differed by over a quarter at 3 of 36 sites of Pd and 12 of 55 of Pt."], "caution": "Some of these results are doubtful; see the notes after them.", "structure": {"cell": {"a": 5.701, "c": 5.993}, "sites": [["Y", "2d", "1/3", "2/3", 0.1817], ["Pd", "6i", 0.1756, 0.8244, 0.6795], ["Sn", "1a", 0, 0, 0]], "relaxed_in": "r²SCAN", "starting_structure": "a guess, made by putting other elements into a known structure and scaling its cell"}, "values": {"sites": {"Y": {"Vzz_1e21_V_per_m2": 1.82, "asymmetry": 0.0}, "Pd": {"Vzz_1e21_V_per_m2": -7.92, "asymmetry": 0.39, "Vzz_axis": "at 63° to its shortest bond (to Sn)", "isotope": "105Pd", "quadrupole_coupling_size_MHz": 126, "highest_NQR_line_MHz": 36.8}, "Sn": {"Vzz_1e21_V_per_m2": -13.0, "asymmetry": 0.0}}}, "ground_state": {"method": "r²SCAN", "program": "our DFT code", "energy_above_hull_meV_per_atom": 77, "magnetic_order": "none"}, "notes_on_the_results": {"notes": ["By Löwdin's projections, Pd's d orbitals hold 9.36 electrons, and dxy + dx²−y² − (dxz + dyz)/2 − dz² is −0.01, with z along the axis of Vzz. These counts move charge from anions to cations, so they compare only between sites with like neighbours, and to about 0.03 electron. A positive imbalance makes Vzz more positive, but uneven p orbitals, which aren't counted, often outweigh it.", "At Y and Sn, a coarser mesh of k-points may change the gradient by up to a quarter, or by 0.04 × 10²¹ V/m² where it is small."]}, "run_times": {"this_property": ["Our DFT code, r²SCAN single point with electric field gradients, 2 runs (9 atoms): 13 s (1,152 k-points) and 18 s (3,087 k-points) on 16 vCPUs (AMD EPYC).", "Our DFT code, r²SCAN single point (9 atoms, 675 k-points): 18 s on 4 vCPUs (AMD EPYC).", "Together these used 9.5 vCPU-minutes."]}}